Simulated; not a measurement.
{"material": "amorphous SiO₂/largely crystalline HfO₂ with an oxide layer of Cs", "family": "dipole layers between amorphous silica and largely crystalline hafnia", "design": {"dopant": "Cs", "codopant": null, "share": 50}, "added_cations_1e14_per_cm2": {"Cs": 7.26}, "method": "Learned potentials made this structure. NEP89 quenched the two films, and PET-MAD relaxed them, and then, with every mass set to 25 u, melted the middle of the stack at 5000 K, held it at 3200 K for 4.5 ps, cooled it to 1400 K in 9 ps and then to 100 K, and relaxed it. r²SCAN at 500 eV (PAW, Γ point, dipole correction) then relaxed it for up to 12 steps, towards 0.12 eV/Å. Atoms tagged 0 stayed where the potentials put them, and those tagged 2 moved as one body. The undoped stacks' and crystalline oxides' values were calculated beforehand in the DFT code, with the same PAW files. A threshold shift is the vacuum step of a blank, which is the same stack with a layer of HfO₂, less this stack's.", "check_against_measurements": "This method missed its check: for six elements, differences between mean shifts were 0.32 V off, where 0.25 was allowed and predicting no change gives 0.44. That supports a large change's direction, and not its size. The other quantities are unchecked. No measured shift was compared for Cs.", "limits": "There is no silicon channel, gate metal or fixed charge, and the layer was put at the interface by hand. The potentials have no explicit long-range electrostatics. PET-MAD's energies favour large dipoles more than r²SCAN's do, so it probably exaggerates differences between layers. The slab's free faces can set its gap. The melt's height is fixed by an assumed volume for each oxide, which the added thickness mostly repeats.", "note": "This is one small glass. Its step scatters from glass to glass by 0.6 to 1.2 V, depending on the layer, so only the mean of many is a prediction. A state's shares are as the DFT code divides it among the atoms, and another division would give other shares.", "zero_of_the_shifts": "The blank only adds HfO₂ to HfO₂, which should shift nothing, yet its vacuum step lies 0.26 ± 0.05 V from that of the stack with no layer, for an unknown cause. So the zero of these shifts is unsure by about that much, and those from the blank were mostly more negative than the measured ones.", "threshold_shift_of_all_cells_V": {"mean": -2.41, "standard_error": 0.131, "cells": 118, "mean_from_the_stack_with_no_layer": -2.133}, "r2SCAN": {"vacuum_step_hafnia_less_silica_eV": 2.846, "slab_gap_eV": 1.595, "highest_filled_state_shares": {"O": 0.93, "Si": 0.0, "Hf": 0.05, "Cs": 0.02}, "lowest_empty_state_shares": {"O": 0.7, "Si": 0.29, "Hf": 0.0, "Cs": 0.01}, "threshold_shift_V": -3.3, "largest_force_left_eV_per_angstrom": 0.637, "dopants": {"Cs": {"effective_coordination_number": 5.62, "oxygen_bond_angstrom": 3.068, "share_of_its_oxygens_on_Si": 0.35, "share_of_its_oxygens_on_Hf": 0.68}}, "Si_O_Si_bridges": 47, "oxygens_on_one_Si": 2, "O_O_bonds": 0}, "structure_from_the_learned_potentials": {"cell_angstrom": [10.5, 10.5, 31.0], "elements": "O O Si Si Si O O O Si O O Si O O Si O Si O Si Si O O O O O Si O Si O O O O Si O Si Si O O Si O O O O Si O O O O O O Si O O Si O O O O O O Si O Si O Si Si O O O Si Si O O O O O O O Hf O O Hf O Hf O Hf Hf O Hf O Hf Hf O O Hf O O O Hf O O O O O O Hf O O Hf O O Hf O O Hf O Hf O Hf O Hf Hf Hf O Hf O Hf O O O Hf O O O O O O O O O Hf O O Hf Cs Cs Cs O Cs O O Cs O Cs Cs Cs", "tags": "111000111001100110111010000111100000001000100111101011110011111010111000221111211121221112211211222122211221112111112111122122111212121122111112111111111111", "positions_angstrom": [[4.445, 9.447, 10.921], [9.641, 0.582, 10.888], [0.725, 6.208, 11.294], [5.177, 0.056, 7.073], [10.236, 8.836, 7.458], [8.065, 0.122, 8.772], [3.122, 3.412, 12.368], [1.709, 0.208, 10.753], [6.226, 0.964, 12.734], [1.141, 4.42, 7.852], [4.697, 5.555, 5.892], [1.622, 3.226, 11.772], [8.359, 2.868, 16.033], [2.021, 5.082, 5.487], [1.091, 3.98, 6.286], [1.549, 7.329, 12.071], [4.318, 9.156, 12.528], [6.965, 6.523, 7.035], [9.034, 9.95, 9.891], [4.805, 4.867, 9.665], [1.121, 6.24, 9.719], [5.476, 10.496, 8.635], [7.996, 6.681, 9.439], [4.266, 1.364, 6.673], [8.49, 2.088, 7.043], [3.159, 6.142, 6.018], [2.283, 10.496, 5.702], [5.066, 0.254, 10.162], [0.867, 4.662, 11.867], [1.66, 2.737, 10.216], [5.106, 6.262, 10.459], [9.384, 10.019, 6.662], [2.674, 8.983, 6.216], [4.204, 9.258, 6.793], [2.622, 1.268, 6.686], [8.585, 3.684, 6.699], [8.774, 4.814, 7.879], [2.877, 6.382, 7.605], [2.364, 1.33, 9.794], [6.706, 0.15, 6.466], [2.934, 7.616, 5.334], [1.292, 8.655, 7.047], [0.395, 9.724, 12.781], [8.154, 0.487, 7.194], [1.854, 2.555, 6.107], [8.296, 8.845, 10.842], [3.218, 4.715, 9.521], [5.249, 10.264, 13.261], [5.287, 3.7, 10.699], [9.471, 7.399, 7.266], [4.728, 3.605, 12.24], [7.084, 4.106, 6.108], [7.183, 6.682, 11.973], [0.504, 0.491, 11.811], [6.298, 0.802, 11.083], [4.919, 7.66, 12.789], [10.009, 3.853, 5.853], [5.543, 4.683, 8.256], [2.881, 9.187, 13.224], [9.648, 6.549, 11.45], [8.293, 7.228, 10.917], [5.189, 5.067, 12.846], [1.382, 8.474, 13.287], [2.164, 1.002, 8.245], [5.576, 6.425, 12.008], [2.068, 5.464, 8.668], [0.766, 1.998, 12.471], [3.93, 1.412, 10.16], [5.473, 2.414, 13.006], [8.352, 6.4, 7.898], [6.032, 5.204, 6.782], [10.206, 9.215, 9.039], [9.402, 3.345, 24.022], [1.896, 10.205, 23.403], [10.053, 1.795, 22.107], [6.557, 0.206, 16.404], [7.585, 9.516, 19.07], [2.331, 5.099, 21.563], [3.338, 8.606, 23.851], [10.231, 5.224, 22.078], [4.79, 6.762, 20.08], [8.854, 8.748, 20.418], [9.98, 8.689, 25.666], [5.86, 3.716, 22.522], [1.927, 1.61, 25.328], [3.108, 1.569, 23.665], [5.939, 9.724, 18.015], [5.039, 5.724, 22.753], [6.222, 6.276, 18.621], [4.156, 3.387, 23.817], [8.713, 1.426, 23.817], [0.698, 0.141, 21.599], [4.091, 8.886, 18.147], [6.837, 4.761, 24.562], [5.941, 10.408, 22.743], [2.464, 3.234, 19.698], [9.793, 7.039, 23.78], [7.239, 7.752, 25.593], [5.964, 6.625, 24.641], [3.002, 8.099, 21.975], [9.907, 10.18, 23.526], [1.531, 3.561, 23.528], [2.007, 8.657, 25.482], [4.599, 1.246, 22.029], [7.639, 0.959, 13.425], [0.653, 6.932, 25.241], [1.75, 6.821, 23.543], [2.142, 1.81, 21.821], [5.945, 7.379, 21.648], [5.055, 3.426, 20.752], [1.919, 5.036, 25.551], [3.822, 1.798, 20.282], [10.161, 3.789, 19.926], [7.719, 4.963, 18.68], [8.128, 1.094, 15.482], [7.393, 6.992, 20.307], [8.746, 5.249, 23.782], [9.919, 6.933, 20.022], [0.951, 3.51, 21.45], [7.685, 9.148, 22.003], [1.087, 6.885, 21.498], [3.05, 5.182, 23.842], [0.538, 3.394, 25.222], [4.691, 5.156, 18.042], [8.409, 8.548, 24.188], [9.922, 1.428, 25.51], [3.493, 8.693, 20.033], [7.66, 4.532, 21.893], [9.655, 0.106, 15.918], [7.406, 10.342, 24.186], [3.036, 5.204, 19.224], [9.943, 5.219, 25.563], [9.969, 10.392, 20.01], [5.423, 8.397, 23.404], [7.434, 6.888, 23.164], [5.268, 9.251, 20.988], [3.968, 6.772, 24.903], [4.334, 0.029, 24.089], [4.981, 0.934, 18.895], [0.209, 8.66, 21.666], [8.84, 5.24, 20.336], [6.936, 1.929, 22.86], [1.956, 5.22, 17.683], [0.714, 10.278, 25.116], [0.724, 8.719, 17.564], [3.68, 6.948, 15.86], [10.249, 5.083, 16.008], [6.396, 7.707, 17.303], [8.198, 8.219, 14.936], [0.921, 7.818, 14.612], [2.154, 7.118, 19.741], [7.785, 1.939, 19.718], [2.412, 10.396, 20.201], [0.562, 1.997, 17.789], [5.179, 2.895, 16.509], [8.434, 3.3, 10.663]]}, "structure_after_r2SCAN": {"cell_angstrom": [10.5, 10.5, 31.0], "elements": "O O Si Si Si O O O Si O O Si O O Si O Si O Si Si O O O O O Si O Si O O O O Si O Si Si O O Si O O O O Si O O O O O O Si O O Si O O O O O O Si O Si O Si Si O O O Si Si O O O O O O O Hf O O Hf O Hf O Hf Hf O Hf O Hf Hf O O Hf O O O Hf O O O O O O Hf O O Hf O O Hf O O Hf O Hf O Hf O Hf Hf Hf O Hf O Hf O O O Hf O O O O O O O O O Hf O O Hf Cs Cs Cs O Cs O O Cs O Cs Cs Cs", "tags": "111000111001100110111010000111100000001000100111101011110011111010111000221111211121221112211211222122211221112111112111122122111212121122111112111111111111", "positions_angstrom": [[4.481, 9.454, 10.902], [9.677, 0.648, 10.863], [0.761, 6.267, 11.27], [5.177, 0.056, 7.073], [10.236, 8.836, 7.458], [8.065, 0.122, 8.772], [3.158, 3.481, 12.377], [1.731, 0.236, 10.734], [6.276, 0.965, 12.737], [1.141, 4.42, 7.852], [4.697, 5.555, 5.892], [1.675, 3.273, 11.744], [8.621, 3.402, 15.37], [2.021, 5.082, 5.487], [1.091, 3.98, 6.286], [1.581, 7.374, 12.06], [4.352, 9.176, 12.51], [6.965, 6.523, 7.035], [9.058, 10.006, 9.9], [4.821, 4.863, 9.672], [1.142, 6.292, 9.689], [5.476, 10.496, 8.635], [8.002, 6.767, 9.417], [4.266, 1.364, 6.673], [8.49, 2.088, 7.043], [3.159, 6.142, 6.018], [2.283, 10.496, 5.702], [5.103, 0.267, 10.171], [0.925, 4.715, 11.807], [1.735, 2.774, 10.194], [5.134, 6.255, 10.451], [9.384, 10.019, 6.662], [2.674, 8.983, 6.216], [4.204, 9.258, 6.793], [2.622, 1.268, 6.686], [8.585, 3.684, 6.699], [8.774, 4.814, 7.879], [2.877, 6.382, 7.605], [2.4, 1.351, 9.793], [6.706, 0.15, 6.466], [2.934, 7.616, 5.334], [1.292, 8.655, 7.047], [0.416, 9.763, 12.743], [8.154, 0.487, 7.194], [1.854, 2.555, 6.107], [8.323, 8.909, 10.859], [3.229, 4.735, 9.511], [5.3, 10.261, 13.249], [5.278, 3.684, 10.682], [9.471, 7.399, 7.266], [4.772, 3.617, 12.236], [7.084, 4.106, 6.108], [7.207, 6.762, 11.951], [0.528, 0.54, 11.792], [6.337, 0.796, 11.086], [4.903, 7.665, 12.755], [10.009, 3.853, 5.853], [5.543, 4.683, 8.256], [2.907, 9.263, 13.173], [9.682, 6.61, 11.421], [8.324, 7.294, 10.9], [5.304, 5.068, 12.83], [1.42, 8.532, 13.266], [2.164, 1.002, 8.245], [5.606, 6.45, 11.996], [2.068, 5.464, 8.668], [0.834, 2.04, 12.452], [3.965, 1.421, 10.137], [5.517, 2.417, 12.987], [8.352, 6.4, 7.898], [6.032, 5.204, 6.782], [10.206, 9.215, 9.039], [9.821, 4.288, 24.044], [2.315, 11.148, 23.425], [10.486, 2.749, 22.104], [6.806, 0.952, 16.447], [8.02, 10.401, 19.07], [2.738, 6.036, 21.541], [3.758, 9.549, 23.874], [10.644, 6.141, 22.078], [5.164, 7.641, 20.1], [9.266, 9.663, 20.456], [10.4, 9.632, 25.688], [6.27, 4.64, 22.569], [2.346, 2.553, 25.35], [3.527, 2.512, 23.687], [6.284, 10.591, 18.157], [5.45, 6.667, 22.777], [6.64, 7.111, 18.708], [4.575, 4.33, 23.84], [9.132, 2.369, 23.839], [1.097, 1.069, 21.662], [4.423, 9.789, 18.161], [7.256, 5.704, 24.584], [6.368, 11.343, 22.777], [2.87, 4.148, 19.689], [10.212, 7.982, 23.803], [7.658, 8.695, 25.615], [6.383, 7.568, 24.663], [3.432, 9.047, 22.002], [10.326, 11.123, 23.549], [1.95, 4.504, 23.55], [2.427, 9.6, 25.504], [5.044, 2.203, 22.053], [7.688, 0.977, 13.427], [1.072, 7.875, 25.264], [2.169, 7.764, 23.565], [2.572, 2.753, 21.837], [6.332, 8.294, 21.68], [5.432, 4.405, 20.783], [2.338, 5.979, 25.573], [4.232, 2.75, 20.335], [10.573, 4.699, 19.895], [8.2, 5.86, 18.656], [8.362, 1.497, 15.379], [7.793, 7.869, 20.35], [9.165, 6.192, 23.805], [10.323, 7.851, 20.053], [1.353, 4.424, 21.459], [8.081, 10.107, 22.006], [1.488, 7.82, 21.55], [3.469, 6.125, 23.864], [0.958, 4.337, 25.244], [5.16, 5.946, 18.115], [8.828, 9.491, 24.21], [10.342, 2.372, 25.532], [3.851, 9.647, 20.075], [8.064, 5.454, 21.908], [9.922, 0.569, 15.82], [7.825, 11.285, 24.208], [3.519, 6.135, 19.36], [10.362, 6.162, 25.585], [10.374, 11.311, 20.054], [5.842, 9.34, 23.426], [7.847, 7.839, 23.175], [5.682, 10.163, 20.929], [4.388, 7.715, 24.925], [4.753, 0.972, 24.112], [5.388, 1.847, 18.942], [0.605, 9.587, 21.703], [9.264, 6.155, 20.394], [7.362, 2.868, 22.872], [2.447, 6.293, 17.801], [1.134, 11.222, 25.138], [1.05, 9.105, 17.55], [4.106, 7.758, 16.035], [10.433, 5.582, 16.768], [6.753, 8.544, 17.408], [8.49, 8.584, 15.116], [0.983, 7.93, 14.626], [2.554, 8.076, 19.811], [8.218, 2.842, 19.823], [2.806, 11.356, 20.223], [1.171, 2.323, 17.941], [5.572, 3.692, 16.596], [8.557, 3.916, 12.717]]}, "run_times": ["melt and quench of 2 cells with the learned potential PET-MAD, 64 runs (156 atoms): 2,062 to 5,764 s each on 4 vCPUs (AMD EPYC, Intel Xeon).", "r²SCAN relaxation, 125 runs (156 atoms): 145 to 1,074 s each on 16 vCPUs (AMD EPYC, Intel Xeon).", "HSE06 single point, 4 runs (156 atoms): 440 to 993 s each on 16 vCPUs (AMD EPYC, Intel Xeon)."]}